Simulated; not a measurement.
{"formula": "Co3OF5", "space_group": "Pmn2_1", "property": "orbital make-up of the electronic states", "method": {"name": "r²SCAN+U (U = 2.3 eV on Co), with Löwdin's projections of the states", "program": "our DFT code", "known_error": "In our tests on eleven compounds of Cr to Ni, VASP's U, which acts on other orbitals than our DFT code's, gave the d states 1 to 9 points more of the valence edge, in one made the lowest empty state another band's, and moved the d states' centre up by up to 0.4 eV and the anion's p down by up to 0.6 in the five where those were compared, while another choice of orbitals often changes a share by 10 to 60% of itself."}, "notes": ["Our DFT code projects the states on free atoms' orbitals, made orthogonal by Löwdin's method, and our own script averages over energy, so counts and shares are approximate.", "A shell's centre is the mean energy of the middle 80% of its filled states, over all its element's atoms, and its marks are the means around their 10% and 90% points. Its count includes its share of the bonds, so a formally empty shell has one too.", "What a shell has below the lowest energy that is counted, as in the 2s bands of N, O and F, is left out, so its count can be short.", "Energies are from the valence-band top, and states are counted down to −12 eV. A shell may have gaps between its marks, so its centre is a mean and needn't be a level. Weight in a distant band can pull a mark far out, and the centre too.", "The U lowers the filled states of the shell that it acts on and raises the empty ones, so these figures depend on its size.", "The shares of the highest filled and the lowest empty state are means over any states that are degenerate with them. Those within 0.3 eV can differ, since a flatter band nearby can outweigh that state.", "The rest of the states lies in shells that aren't named, such as most elements' outer s, or in no orbital, as between the atoms. Most metals' empty p shells aren't projected on, so their neighbours' counts and shares take in part of that weight.", "The remaining notes are on the crystal's structure and ground state.", "In our tests on five chlorides and bromides, the gap in r²SCAN with a U was up to 1.5 eV too narrow. We have tested no fluoride, whose gap may be several eV too narrow.", "r²SCAN+U can choose the wrong magnetic order, or give one to a crystal that really has none."], "caution": "The crystal's structure or ground state is in some doubt; see the notes after the results.", "values": {"filled_shells": {"Co 3d": {"electrons_per_atom": 7.0, "centre_eV": -2.99, "lower_mark_eV": -6.5, "upper_mark_eV": -0.3}, "O 2p": {"electrons_per_atom": 5.0, "centre_eV": -2.79, "lower_mark_eV": -5.9, "upper_mark_eV": -0.7}, "F 2p": {"electrons_per_atom": 5.7, "centre_eV": -4.42, "lower_mark_eV": -6.4, "upper_mark_eV": -2.3}}, "shares_within_0.3_eV_of_the_valence_band_top_percent": {"Co 3d": 79, "O 2p": 10, "F 2p": 10, "the rest": 1}, "shares_within_0.3_eV_of_the_conduction_band_bottom_percent": {"Co 3d": 76, "O 2p": 17, "F 2p": 4, "the rest": 2}, "shares_of_the_highest_filled_state_percent": {"Co 3d": 72, "O 2p": 17, "F 2p": 12}, "shares_of_the_lowest_empty_state_percent": {"Co 3d": 78, "O 2p": 16, "F 2p": 4, "the rest": 3}}, "structure": {"cell": {"a": 9.417, "b": 4.652, "c": 4.616}, "sites": [["Co", "2a", 0, 0.2114, 0], ["Co", "4b", 0.1604, 0.7502, 0.4606], ["O", "2a", 0, 0.9448, 0.2656], ["F", "2a", 0, 0.5249, 0.6867], ["F", "4b", 0.1652, 0.0518, 0.7717], ["F", "4b", 0.1669, 0.4376, 0.161]], "relaxed_in": "r²SCAN+U (U = 2.3 eV on Co)", "starting_structure": "a calculated one from the Materials Project"}, "ground_state": {"method": "r²SCAN+U", "program": "our DFT code", "energy_above_hull_meV_per_atom": 47, "magnetic_order": "antiferromagnetic", "kind_of_order_is_decided_in_this_method": false}, "notes_on_the_results": {"notes": ["The remaining notes are on the crystal's structure and ground state.", "The electrons with a U may settle in several states, and this is the lowest that a search found in this cell."]}, "run_times": {"this_property": ["Our DFT code, r²SCAN+U single point with density of states (18 atoms, 108 k-points, 864-point k-mesh for the density of states, spin-polarised): 3.1 min on 16 vCPUs (AMD EPYC)."]}}